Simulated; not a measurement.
{"formula": "V2S", "space_group": "P4/nmm", "property": "band gap", "method": {"name": "HSE06, without phonons or spin–orbit coupling", "program": "dft", "known_error": "In our tests HSE06 left no gap in two magnets that are measured to have one of about 1 eV or more."}, "notes": ["The calculation keeps the crystal's symmetry, so it could miss a gap that needs orbitals or charges to order, or atoms to pair."], "caution": "Some of these results are doubtful; see the notes after them.", "values": {"band_gap_eV": 0.0, "sizes_of_the_largest_moments_within_atomic_spheres_μB": {"V": 1.26}}, "structure": {"origin_choice": 2, "cell": {"a": 3.075, "c": 9.043}, "sites": [["V", "2c", 0.25, 0.25, 0.0757], ["V", "2c", 0.25, 0.25, 0.7545], ["S", "2c", 0.25, 0.25, 0.3511]], "relaxed_in": "r²SCAN+rVV10", "starting_structure": "a guess, made by putting other elements into a structure that a learned potential had relaxed, and scaling its cell"}, "ground_state": {"method": "r²SCAN+rVV10", "program": "dft", "energy_above_hull_meV_per_atom": 151, "band_gap_eV": 0.0, "magnetic_order": "antiferromagnetic", "kind_of_order_is_decided_in_this_method": false}, "notes_on_the_results": {"notes": ["The moments change markedly in HSE06: one on V is 1.26 μB and has turned over, against 0.62 μB in r²SCAN+rVV10.", "HSE06's run for the gap ends with other moments than the ground state's: the net moment per formula unit goes from 0.00 to 0.49 μB.", "The remaining notes are on the crystal's structure and ground state.", "The magnetic order is undecided, since the lowest states are too close to rank with confidence. DFT often gives a metal weak moments that the real one lacks, so this one's may not be real."]}, "run_times": {"this_property": ["HSE06 single point with band energies (12 atoms, 98 k-points, bands at 8 k-points, spin-polarised): 13 min on 16 vCPUs (AMD EPYC).", "PBEsol+U single point, 5 runs (12 atoms, 25 k-points, spin-polarised): 5 to 12 s each on 4 vCPUs (AMD EPYC), summing to 38 s.", "PBEsol+U search for the lowest filling of the orbitals (12 atoms, 25 k-points, spin-polarised, light settings): 53 s on 4 vCPUs (AMD EPYC).", "PBEsol+U single point, 2 runs (12 atoms, 25 k-points, spin-polarised): 9 s each on 4 vCPUs (AMD EPYC).", "HSE06 single point, with its SCF unconverged, 2 runs (12 atoms, 98 k-points, spin-polarised): 63 to 94 s each on 16 vCPUs (AMD EPYC).", "Together these used 4.2 vCPU-hours."]}}